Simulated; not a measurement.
{"formula": "Zr2SbAs", "space_group": "P6_3/mmc", "property": "orbital make-up of the electronic states", "method": {"name": "r²SCAN, with Löwdin's projections of the states", "program": "our DFT code", "known_error": "In our tests on 61 crystals, our DFT code and VASP agreed within 0.05 eV on a centre and 1 point on a share nine times in ten, but another choice of orbitals often changes a share by 10 to 60% of itself, and typically moves a centre by 0.1 eV, or by 0.3 for an early metal's d and 0.7 for a metal's p."}, "notes": ["Our DFT code projects the states on free atoms' orbitals, made orthogonal by Löwdin's method, and our own script averages over energy, so counts and shares are approximate.", "A shell's centre is the mean energy of the middle 80% of its filled states, over all its element's atoms, and its marks are the means around their 10% and 90% points. Its count includes its share of the bonds, so a formally empty shell has one too.", "Energies are from the Fermi level, and states are counted down to −17 eV. A shell may have gaps between its marks, so its centre is a mean and needn't be a level. Weight in a distant band can pull a mark far out, and the centre too.", "Densities of states are of both spins, and are converged to about 5%, except beside narrow peaks and in dips. Those at the Fermi level are averaged over about 0.1 eV, so beside a steep edge they take in its tail.", "The rest of the states lies in shells that aren't named, such as most elements' outer s, or in no orbital, as between the atoms. Most metals' empty p shells aren't projected on, so their neighbours' counts and shares take in part of that weight.", "These states are calculated without spin–orbit coupling, which would split Sb 5p."], "structure": {"cell": {"a": 3.935, "c": 13.368}, "sites": [["Zr", "4f", "1/3", "2/3", 0.6075], ["Sb", "2c", "1/3", "2/3", 0.25], ["As", "2a", 0, 0, 0]], "relaxed_in": "r²SCAN", "starting_structure": "a calculated one from the Alexandria database"}, "values": {"filled_shells": {"Zr 4d": {"electrons_per_atom": 3.1, "centre_eV": -2.71, "lower_mark_eV": null, "upper_mark_eV": -0.5}, "Sb 5s": {"electrons_per_atom": 1.5, "centre_eV": -9.79, "lower_mark_eV": -10.4, "upper_mark_eV": -8.2}, "Sb 5p": {"electrons_per_atom": 3.7, "centre_eV": -3.0, "lower_mark_eV": -4.9, "upper_mark_eV": -1.4}, "As 4s": {"electrons_per_atom": 1.5, "centre_eV": -11.97, "lower_mark_eV": -12.4, "upper_mark_eV": -10.9}, "As 4p": {"electrons_per_atom": 3.7, "centre_eV": -4.04, "lower_mark_eV": -5.3, "upper_mark_eV": -2.7}}, "states_at_the_fermi_level_per_eV_per_atom": 0.28, "mean_states_per_eV_per_atom_in_ranges_from_the_fermi_level": {"−1.5 to 0 eV": 0.41, "−0.3 to 0 eV": 0.27, "0 to 0.3 eV": 0.27, "0 to 1.5 eV": 0.57}, "shares_at_the_fermi_level_percent": {"Zr 4d": 90, "Sb 5p": 4, "As 4p": 2, "the rest": 4}, "states_at_the_fermi_level_per_eV_per_atom_of_its_element": {"Zr 4d": 0.5, "Sb 5s": 0.005, "Sb 5p": 0.039, "As 4s": 0.001, "As 4p": 0.024}}, "ground_state": {"method": "r²SCAN", "program": "our DFT code", "energy_above_hull_meV_per_atom": 0, "magnetic_order": "none"}, "notes_on_the_results": {"notes": ["Part of Zr 4d lies far down, among the s bands, which pull its lower mark down to −7.1 eV, so that isn't given as a value.", "Within 1.5 eV of the Fermi level the density of states, per eV and atom and averaged over about 0.1 eV, is highest (1.03) at +1.40 eV. Within 1.5 eV of the Fermi level it is lowest (0.25) at −0.10 eV."]}, "run_times": {"this_property": ["Our DFT code, r²SCAN single point with density of states (8 atoms, 300 k-points, 1,805-point k-mesh for the density of states): 35 s on 4 vCPUs (AMD EPYC)."]}}